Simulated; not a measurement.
{"formula": "Ca12Al14O33", "space_group": "I-4", "property": "the optical frequencies, with the atoms that move in each", "method": {"name": "lattice dynamics at Γ, starting from the crystal as relaxed in rVV10", "program": "VASP 6.6.1", "run_in": "rVV10", "as_run": ["VASP calculated the vibrations at Γ from displacements in rVV10, for the relaxed crystal."], "in_general": "The harmonic frequencies at the zone centre of the primitive cell are calculated in the ground state's own method and magnetic order, for a metal or an insulator. They leave out the longitudinal shift, anharmonicity and the rest of the zone, so they can't show that a crystal is stable. Against 15 or more crystals' measurements, r²SCAN's and HSE06's highest frequency was typically 2 or 3% off, more if soft. Our DFT code gives the force constants, or VASP the forces on displaced atoms, from which our own scripts take them. The scripts impose the crystal's symmetry and the acoustic sum rule, and find the modes.", "caveats": ["The real crystal has an extra oxide ion in a sixth of its cages, at random. This is an ordered model of it."]}, "notes": ["VASP calculated the vibrations at Γ from displacements in rVV10, for the relaxed crystal."], "structure": {"cell": {"a": 12.098, "c": 11.997}, "sites": [["Ca", "4e", 0, 0, 0.3213], ["Ca", "4f", 0, 0.5, 0.5154], ["Ca", "8g", 0.1104, 0.2472, 0.1226], ["Ca", "8g", 0.1361, 0.7542, 0.6232], ["Al", "2a", 0, 0, 0], ["Al", "2c", 0, 0.5, 0.25], ["Al", "8g", 0.0164, 0.7692, 0.8567], ["Al", "8g", 0.0182, 0.7304, 0.3924], ["Al", "8g", 0.1259, 0.2504, 0.6258], ["O", "2b", 0, 0, 0.5], ["O", "8g", 0.0354, 0.1904, 0.7232], ["O", "8g", 0.0371, 0.3089, 0.5252], ["O", "8g", 0.0591, 0.5969, 0.3412], ["O", "8g", 0.0608, 0.8931, 0.9212], ["O", "8g", 0.0677, 0.3183, 0.9365], ["O", "8g", 0.0692, 0.1935, 0.3065], ["O", "8g", 0.1472, 0.7111, 0.8145], ["O", "8g", 0.154, 0.7792, 0.4283]], "relaxed_in": "rVV10", "starting_structure": "a calculated one from the Alexandria database"}, "values": {"lowest_optical_vibration_at_Γ_in_cm⁻¹": 43, "highest_vibration_at_Γ_without_the_longitudinal_shift_in_cm⁻¹": 897}, "notes_on_the_results": {"notes": ["Optical vibrations at Γ in cm⁻¹, each with the element that has the largest share of its kinetic energy: 43 (×2, 72% O), 73 (71% Ca), 73 (×2, 81% O), 97 (49% O), 117 (×2, 54% O), 128 (60% O), 131 (×2, 46% Ca), 137 (57% Ca), 140 (68% Ca), 146 (×2, 47% O), 150 (46% Ca), 151 (47% Ca), 153 (×2, 67% Ca), 153 (48% O), 157 (59% Ca), 163 (68% Ca), 164 (×2, 72% Ca), 168 (43% O), 172 (×2, 49% Ca), 173 (50% Ca), 175 (61% Ca), 180 (61% Ca), 181 (×2, 44% Ca), 181 (68% Ca), 182 (50% Ca), 187 (×2, 61% Ca), 199 (54% O), 199 (×2, 66% Ca), 200 (53% O), 206 (×2, 46% Ca), 212 (47% Ca), 214 (×2, 50% O), 225 (50% O), 228 (×2, 49% O), 229 (50% O), 233 (71% O), 238 (63% Ca), 241 (68% O), 244 (42% O), 244 (×2, 50% Ca), 254 (×2, 58% O), 254 (67% Ca), 256 (49% O), 258 (×2, 55% Ca), 262 (64% O), 264 (57% O), 265 (64% O), 265 (×2, 57% O), 271 (68% O), 273 (×2, 57% O), 279 (44% O), 284 (59% O), 287 (×2, 59% O), 287 (65% O), 295 (68% O), 298 (×2, 62% O), 300 (75% O), 306 (78% O), 308 (×2, 66% O), 314 (81% O), 323 (88% O), 330 (×2, 54% O), 332 (67% O), 338 (51% O), 340 (×2, 46% O), 342 (46% O), 349 (×2, 49% O), 350 (59% O), 362 (71% O), 367 (×2, 75% O), 373 (77% O), 373 (77% O), 384 (×2, 60% O), 389 (79% O), 395 (64% O), 397 (74% O), 399 (×2, 73% O), 401 (71% O), 404 (×2, 75% O), 410 (74% O), 420 (77% O), 426 (×2, 77% O), 426 (81% O), 427 (74% O), 433 (58% O), 440 (×2, 58% O), 487 (×2, 57% O), 496 (63% O), 500 (69% O), 502 (62% O), 522 (62% O), 542 (69% O), 552 (×2, 62% O), 553 (63% O), 556 (54% Al), 566 (×2, 50% Al), 573 (60% O), 582 (×2, 63% Al), 584 (56% Al), 594 (×2, 66% Al), 596 (53% Al), 606 (61% Al), 607 (70% Al), 618 (55% Al), 626 (×2, 62% Al), 745 (72% O), 754 (×2, 59% O), 755 (59% O), 784 (×2, 67% O), 785 (62% O), 786 (75% O), 792 (74% O), 792 (×2, 70% O), 804 (×2, 74% O), 810 (74% O), 819 (72% O), 820 (×2, 73% O), 821 (69% O), 822 (57% O), 843 (79% O), 849 (84% O), 851 (×2, 77% O), 853 (84% O), 860 (86% O), 864 (×2, 81% O), 878 (82% O), 881 (76% O), 892 (×2, 75% O), 897 (74% O). In a polar crystal these are the transverse frequencies.", "Each element's frequency in cm⁻¹, if one of its atoms moved in every primitive cell, all in step, with the other atoms held, as a root mean square over sites and directions: Ca 229, Al 525 and O 504. The root mean square of all the frequencies at Γ, with the three acoustic ones as zero, is 467 cm⁻¹."]}, "run_times": {"this_calculation": ["VASP, rVV10 forces in one displaced cell for Γ phonons, 90 runs (59 atoms, 3×3×3 k-mesh): 16 to 52 min each on 16 vCPUs, summing to 35 h."]}}